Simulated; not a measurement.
{"formula": "PbSO3", "space_group": "Pnma", "property": "refractive index and optical absorption", "method": {"name": "r²SCAN with spin–orbit coupling, by independent particles, with the shift that would give HSE06's gap without the coupling, and without excitons, local fields or phonons", "program": "dft", "known_error": "In our tests it missed 15 measured gaps of compounds of Tl, Pb or Bi by 0.4 eV on average, mostly too low, and eight refractive indices were 4% too high."}, "notes": ["Each transition is smeared by 0.1 eV, which limits how well an onset is placed.", "The remaining notes are on the crystal's structure and ground state.", "The gap in r²SCAN is typically 20 to 30% too narrow, by our tests.", "With spin–orbit coupling a gap in r²SCAN is usually too narrow, so it needn't be nearer the real one than the gap without."], "structure": {"cell": {"a": 7.925, "b": 5.499, "c": 6.81}, "sites": [["Pb", "4c", 0.1863, 0.25, 0.1377], ["S", "4c", 0.0342, 0.25, 0.6484], ["O", "4c", 0.1889, 0.25, 0.5155], ["O", "8d", 0.0611, 0.0296, 0.7845]], "relaxed_in": "r²SCAN", "starting_structure": "a calculated one from the Materials Project"}, "values": {"refractive_index_at_long_wavelengths": 2.07, "electronic_permittivity": 4.28, "refractive_index_at_589_nm": 2.13, "refractive_index_at_589_nm_by_polarisation": {"along a": 2.14, "along b": 2.11, "along c": 2.15}, "birefringence_at_long_wavelengths": 0.025, "birefringence_at_589_nm": 0.036, "abbe_number": 24, "onset_of_direct_absorption_at_1_per_μm_eV": 4.34, "onset_above_band_gap_eV": 0.0, "onset_of_direct_absorption_at_10_per_μm_eV": 4.48, "direct_absorption_at_589_nm_per_μm": 0, "efficiency_of_an_ideal_solar_cell_0.5_μm_thick_by_direct_absorption_percent": 0.0}, "measured": ["Measured on PbSO3 (P21/m): refractive index 2.052 (at 589 nm, immersion liquids)."], "ground_state": {"method": "r²SCAN", "program": "dft", "energy_above_hull_meV_per_atom": 98, "magnetic_order": "none"}, "notes_on_the_results": {"notes": ["Every transition is moved up by 0.75 eV, which without the coupling would make the least direct gap 4.97 eV, as in HSE06. The coupling narrows r²SCAN's least direct gap by 0.63 eV, to 3.59 eV, which the shift makes 4.34 eV. It narrows r²SCAN's band gap by 0.63 eV, and the same change turns the 4.97 eV in HSE06 into 4.34 eV.", "The polarisations' onsets lie close together: their spread, from where one reaches 1 per μm to where all do, is 0.06 eV.", "Up to 11 eV, the mean ε₂, smoothed by 0.1 eV, has peaks of 3.7 at 5.0 eV, 6.0 at 6.6 eV and 5.5 at 8.1 eV.", "Without the coupling, by the same functional and shift, absorption would reach 1 per μm at 4.97 eV, which is at its band gap of 4.97 eV; the spread between polarisations would be 0.25 eV; the index at 589 nm would be 2.08; the Abbe number would be 29.3; a film's efficiency would be 0.0%."]}, "run_times": {"this_property": ["r²SCAN single point, 2 runs (20 atoms): 7 s (36 k-points) and 14 s (120 k-points) on 4 vCPUs (AMD EPYC).", "HSE06 single point with band energies (20 atoms, 24 k-points, bands at 8 k-points): 24 s on 16 vCPUs (AMD EPYC).", "r²SCAN+SOC single point with band energies (20 atoms, 36 k-points, with a search for the band edges over many further k-points): 15 s on 16 vCPUs (AMD EPYC).", "r²SCAN+SOC single point with independent-particle optics (20 atoms, 90 k-points, 2,430-point k-mesh for the optics, 278 bands): 13 min on 16 vCPUs (AMD EPYC).", "r²SCAN single point with independent-particle optics (20 atoms, 90 k-points, 2,430-point k-mesh for the optics, 139 bands): 69 s on 16 vCPUs (AMD EPYC).", "r²SCAN single point with independent-particle optics (20 atoms, 60 k-points, 139 bands, k·p interpolation between the k-points): 59 s on 4 vCPUs (AMD EPYC).", "Together these used 4.1 vCPU-hours."]}}